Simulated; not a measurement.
{"material": "amorphous SiO₂/largely crystalline HfO₂ with an oxide layer of Ce, at 3.6×10¹⁴ cations/cm²", "family": "thinner and thicker dipole layers between amorphous silica and largely crystalline hafnia", "design": {"dopant": "Ce", "codopant": null, "share": 50, "cations": 4}, "added_cations_1e14_per_cm2": {"Ce": 3.63}, "method": "Learned potentials made this structure. NEP89 quenched the two films, and PET-MAD relaxed them, and then, with every mass set to 25 u, melted the middle of the stack at 5000 K, held it at 3200 K for 4.5 ps, cooled it to 1400 K in 9 ps and then to 100 K, and relaxed it. r²SCAN at 500 eV (PAW, Γ point, dipole correction) then relaxed it for up to 12 steps, towards 0.12 eV/Å. Atoms tagged 0 stayed where the potentials put them, and those tagged 2 moved as one body. The undoped stacks' and crystalline oxides' values were calculated beforehand in the DFT code, with the same PAW files. A threshold shift is the vacuum step of a blank, which is the same stack with a layer of HfO₂, less this stack's. The blank's layer has as many cations as this one. What HSE06 adds to the blank is taken from a blank with eight. No cell was tested for whether bonds still join the silica to the hafnia.", "check_against_measurements": "At this dose the method failed its check. With La, Al and Y, mean shifts from the blank were 0.165 V off, where predicting no shift gives 0.166, though the three came out in the measured order. From the stack with no layer, which wasn't the check's zero, they were 0.05 V off. The measured values were interpolated or scaled from other doses, and the other elements and quantities are unchecked at this one. No measured shift was compared for Ce.", "limits": "There is no silicon channel, gate metal or fixed charge, and the layer was put at the interface by hand. The potentials have no explicit long-range electrostatics. PET-MAD's energies favour large dipoles more than r²SCAN's do, so it probably exaggerates differences between layers. The slab's free faces can set its gap. The melt's height is fixed by an assumed volume for each oxide, which the added thickness mostly repeats.", "note": "This is one small glass. Its step scatters from glass to glass by 0.6 to 1.2 V, depending on the layer, so only the mean of many is a prediction. A state's shares are as the DFT code divides it among the atoms, and another division would give other shares.", "zero_of_the_shifts": "The blank only adds HfO₂ to HfO₂, which should shift nothing, yet its vacuum step lies 0.21 ± 0.05 V from that of the stack with no layer, for an unknown cause. So the zero of these shifts is unsure by about that much, and those from the blank were mostly more negative than the measured ones.", "threshold_shift_of_all_cells_V": {"mean": -0.343, "standard_error": 0.061, "cells": 125, "mean_from_the_stack_with_no_layer": -0.133}, "r2SCAN": {"vacuum_step_hafnia_less_silica_eV": -1.232, "slab_gap_eV": 1.7, "highest_filled_state_shares": {"O": 0.92, "Si": 0.02, "Hf": 0.02, "Ce": 0.04}, "lowest_empty_state_shares": {"O": 0.05, "Si": 0.0, "Hf": 0.0, "Ce": 0.95}, "threshold_shift_V": 0.425, "largest_force_left_eV_per_angstrom": 0.224, "dopants": {"Ce": {"effective_coordination_number": 4.47, "oxygen_bond_angstrom": 2.203, "share_of_its_oxygens_on_Si": 0.35, "share_of_its_oxygens_on_Hf": 0.65}}, "Si_O_Si_bridges": 44, "oxygens_on_one_Si": 8, "O_O_bonds": 0}, "HSE06_on_that_structure": {"vacuum_step_hafnia_less_silica_eV": -1.321, "slab_gap_eV": 3.072}, "structure_from_the_learned_potentials": {"cell_angstrom": [10.5, 10.5, 28.0], "elements": "O Si Si O O Si Si O O Si O O Si O O O O O Si O O O O O O O O O Si O O Si O O O Si Si O O O Si O O O Si O O Si O O Si Si Si O Si O O O O Si O O Si Si Si O Si Si O O O O Hf Hf O Hf Hf O O O Hf Hf O O O O O O O O O O Hf O O O Hf Hf Hf O O O O O O Hf O Hf O O O O O O O O O Hf Hf Hf O O O Hf O O O Hf O O Hf Hf Hf O O Hf O O Hf O O Hf O Hf O Ce O Ce O O Ce O O O Ce O", "tags": "100010111110100100110000101010101110111100001000010111000110101000100110121112112212122212122221121221112221121211222221211111121211212222111122111111111111", "positions_angstrom": [[0.077, 10.465, 10.16], [2.773, 7.508, 6.117], [5.548, 6.995, 6.921], [3.584, 1.217, 7.862], [2.797, 1.844, 10.344], [3.217, 6.475, 8.627], [10.454, 4.719, 10.519], [4.192, 0.433, 12.908], [4.294, 10.29, 10.151], [4.68, 9.941, 11.705], [8.242, 2.525, 9.232], [2.497, 7.604, 7.716], [4.178, 0.07, 14.515], [8.548, 8.969, 5.959], [0.393, 4.509, 6.695], [0.36, 8.648, 12.267], [6.854, 7.806, 7.433], [10.115, 5.268, 9.058], [3.969, 1.198, 9.446], [2.68, 6.586, 12.952], [9.142, 8.653, 8.529], [6.147, 5.694, 6.159], [2.276, 0.732, 5.729], [8.913, 0.657, 7.496], [1.16, 3.711, 10.313], [10.33, 0.14, 5.352], [2.651, 3.704, 12.422], [8.212, 4.478, 7.403], [10.482, 10.22, 11.797], [4.796, 1.503, 5.579], [9.097, 4.079, 11.167], [2.027, 4.667, 6.649], [3.064, 6.734, 10.22], [8.896, 10.333, 12.125], [5.314, 2.073, 9.747], [0.05, 9.358, 8.949], [5.337, 3.686, 9.592], [0.929, 0.626, 12.709], [6.304, 9.93, 11.89], [3.996, 8.529, 11.911], [6.69, 4.342, 6.86], [7.545, 0.778, 5.235], [4.416, 7.71, 5.964], [2.776, 3.269, 6.239], [7.553, 0.308, 11.382], [5.593, 3.934, 8.002], [2.401, 5.958, 5.681], [9.656, 5.201, 7.511], [9.346, 6.672, 6.9], [7.5, 1.925, 11.68], [8.824, 0.057, 5.964], [2.644, 3.371, 10.872], [10.302, 7.462, 11.213], [0.514, 8.017, 9.837], [1.202, 10.078, 6.057], [2.55, 5.073, 8.137], [4.798, 6.534, 8.281], [8.715, 7.265, 11.435], [3.917, 4.172, 10.16], [6.364, 1.635, 5.992], [6.614, 4.176, 10.503], [6.475, 1.238, 7.575], [7.88, 3.142, 10.689], [3.366, 1.736, 6.346], [7.773, 1.135, 8.558], [0.888, 9.844, 7.647], [3.699, 6.949, 11.731], [8.456, 7.984, 7.225], [6.737, 3.186, 5.747], [10.356, 3.245, 13.499], [7.572, 0.099, 9.766], [1.851, 8.677, 5.463], [2.905, 0.482, 17.37], [4.633, 2.216, 22.339], [1.388, 1.759, 17.574], [8.896, 3.792, 14.788], [1.254, 8.406, 18.721], [2.882, 1.067, 22.763], [6.77, 2.352, 17.832], [6.488, 6.915, 14.446], [2.88, 10.133, 21.235], [6.385, 10.131, 21.234], [9.885, 9.882, 19.01], [4.632, 3.468, 20.757], [2.78, 0.709, 15.221], [6.384, 8.759, 22.704], [9.883, 8.758, 22.715], [8.143, 8.72, 20.752], [5.5, 0.586, 15.297], [2.88, 6.32, 22.764], [9.671, 2.112, 15.735], [4.632, 0.744, 20.948], [9.88, 4.878, 21.24], [8.132, 5.996, 20.944], [6.383, 1.066, 22.762], [2.867, 9.957, 19.17], [10.028, 6.178, 16.691], [4.632, 7.466, 22.336], [4.747, 3.658, 18.455], [1.124, 8.72, 20.752], [8.135, 3.47, 20.755], [6.429, 4.635, 19.142], [9.815, 5.526, 14.711], [6.386, 9.928, 19.058], [1.131, 0.747, 20.947], [2.879, 4.879, 21.242], [4.631, 5.993, 20.949], [8.178, 3.578, 18.594], [4.352, 1.759, 17.867], [6.384, 3.508, 22.71], [6.287, 7.455, 18.298], [8.134, 0.747, 20.944], [1.291, 9.632, 17.142], [0.815, 4.72, 17.02], [1.131, 3.469, 20.76], [2.878, 8.759, 22.704], [6.382, 6.318, 22.762], [8.134, 2.214, 22.337], [6.382, 4.88, 21.239], [10.045, 0.6, 17.204], [4.633, 8.718, 20.752], [2.933, 7.375, 18.542], [10.082, 7.37, 18.423], [8.178, 8.609, 18.434], [8.356, 4.621, 16.753], [9.63, 2.196, 18.461], [0.116, 10.415, 15.197], [8.134, 7.466, 22.335], [7.323, 4.327, 13.759], [9.878, 3.506, 22.714], [0.82, 1.741, 14.433], [6.167, 0.554, 17.239], [1.129, 7.467, 22.336], [2.879, 4.223, 19.036], [9.879, 6.314, 22.764], [9.882, 10.128, 21.237], [9.882, 1.063, 22.765], [1.13, 5.995, 20.948], [4.6, 8.428, 18.726], [4.937, 4.789, 16.846], [3.689, 9.006, 14.626], [0.969, 3.531, 18.546], [2.882, 3.509, 22.715], [1.131, 2.213, 22.342], [8.289, 7.414, 16.735], [7.097, 6.134, 12.608], [5.142, 6.219, 11.848], [6.475, 6.147, 16.393], [2.009, 3.276, 14.988], [0.414, 5.945, 11.501], [1.562, 8.887, 14.65], [4.54, 9.662, 17.183], [8.103, 10.226, 17.114], [0.994, 7.213, 15.698], [1.591, 4.911, 13.92], [9.85, 4.691, 19.169]]}, "structure_after_r2SCAN": {"cell_angstrom": [10.5, 10.5, 28.0], "elements": "O Si Si O O Si Si O O Si O O Si O O O O O Si O O O O O O O O O Si O O Si O O O Si Si O O O Si O O O Si O O Si O O Si Si Si O Si O O O O Si O O Si Si Si O Si Si O O O O Hf Hf O Hf Hf O O O Hf Hf O O O O O O O O O O Hf O O O Hf Hf Hf O O O O O O Hf O Hf O O O O O O O O O Hf Hf Hf O O O Hf O O O Hf O O Hf Hf Hf O O Hf O O Hf O O Hf O Hf O Ce O Ce O O Ce O O O Ce O", "tags": "100010111110100100110000101010101110111100001000010111000110101000100110121112112212122212122221121221112221121211222221211111121211212222111122111111111111", "positions_angstrom": [[0.033, 10.486, 10.109], [2.773, 7.508, 6.117], [5.548, 6.995, 6.921], [3.584, 1.217, 7.862], [2.865, 1.838, 10.36], [3.217, 6.475, 8.627], [10.503, 4.732, 10.52], [4.168, 0.349, 12.634], [4.385, 10.241, 9.976], [4.788, 9.868, 11.503], [8.256, 2.533, 9.215], [2.497, 7.604, 7.716], [4.313, -0.056, 14.213], [8.548, 8.969, 5.959], [0.393, 4.509, 6.695], [0.395, 8.681, 12.212], [6.854, 7.806, 7.433], [10.115, 5.268, 9.058], [4.009, 1.202, 9.422], [2.656, 6.741, 12.955], [9.142, 8.653, 8.529], [6.147, 5.694, 6.159], [2.276, 0.732, 5.729], [8.913, 0.657, 7.496], [1.2, 3.709, 10.316], [10.33, 0.14, 5.352], [2.829, 3.836, 12.341], [8.212, 4.478, 7.403], [10.525, 10.25, 11.738], [4.796, 1.503, 5.579], [9.137, 4.084, 11.177], [2.027, 4.667, 6.649], [3.02, 6.68, 10.219], [8.962, 10.405, 12.15], [5.362, 2.064, 9.755], [0.05, 9.358, 8.949], [5.368, 3.674, 9.578], [1.064, 0.713, 12.443], [6.386, 9.929, 11.843], [4.266, 8.394, 11.694], [6.69, 4.342, 6.86], [7.545, 0.778, 5.235], [4.416, 7.71, 5.964], [2.776, 3.269, 6.239], [7.62, 0.348, 11.386], [5.593, 3.934, 8.002], [2.401, 5.958, 5.681], [9.656, 5.201, 7.511], [9.346, 6.672, 6.9], [7.536, 1.966, 11.682], [8.824, 0.057, 5.964], [2.702, 3.386, 10.834], [10.359, 7.487, 11.157], [0.58, 8.036, 9.791], [1.202, 10.078, 6.057], [2.55, 5.073, 8.137], [4.798, 6.534, 8.281], [8.759, 7.345, 11.304], [3.936, 4.165, 10.055], [6.364, 1.635, 5.992], [6.651, 4.195, 10.474], [6.475, 1.238, 7.575], [7.919, 3.164, 10.663], [3.366, 1.736, 6.346], [7.773, 1.135, 8.558], [0.888, 9.844, 7.647], [3.696, 6.887, 11.706], [8.456, 7.984, 7.225], [6.737, 3.186, 5.747], [10.791, 3.363, 13.325], [7.62, 0.114, 9.776], [1.851, 8.677, 5.463], [3.16, 0.474, 17.029], [4.887, 2.176, 21.873], [1.623, 1.731, 17.143], [9.257, 3.904, 14.499], [1.499, 8.297, 18.207], [3.136, 1.027, 22.297], [7.052, 2.296, 17.305], [6.58, 7.134, 14.145], [3.134, 10.093, 20.77], [6.639, 10.092, 20.768], [10.092, 9.869, 18.571], [4.886, 3.429, 20.291], [2.931, 0.544, 14.927], [6.638, 8.719, 22.238], [10.137, 8.718, 22.249], [8.397, 8.681, 20.286], [5.677, 0.515, 14.871], [3.134, 6.28, 22.298], [9.877, 2.123, 15.385], [4.886, 0.704, 20.482], [10.134, 4.838, 20.774], [8.386, 5.956, 20.478], [6.637, 1.027, 22.296], [3.11, 9.869, 18.731], [10.235, 6.018, 16.747], [4.886, 7.426, 21.87], [4.99, 3.646, 17.994], [1.378, 8.68, 20.286], [8.389, 3.431, 20.289], [6.682, 4.58, 18.669], [10.258, 5.598, 14.628], [6.626, 9.884, 18.611], [1.385, 0.707, 20.481], [3.133, 4.84, 20.776], [4.885, 5.954, 20.483], [8.401, 3.452, 18.174], [4.629, 1.737, 17.469], [6.638, 3.468, 22.244], [6.52, 7.401, 17.817], [8.388, 0.707, 20.478], [1.508, 9.694, 16.786], [1.2, 4.606, 16.557], [1.385, 3.429, 20.294], [3.132, 8.719, 22.238], [6.636, 6.278, 22.297], [8.388, 2.174, 21.872], [6.636, 4.84, 20.773], [10.244, 0.547, 16.837], [4.887, 8.679, 20.286], [3.21, 7.294, 18.172], [10.205, 7.353, 18.334], [8.401, 8.559, 18.037], [8.624, 4.553, 16.427], [9.907, 2.147, 18.116], [0.292, 10.352, 14.859], [8.388, 7.426, 21.869], [7.565, 4.654, 13.783], [10.132, 3.466, 22.248], [1.075, 1.701, 14.195], [6.413, 0.486, 16.78], [1.383, 7.427, 21.871], [3.137, 4.188, 18.595], [10.133, 6.275, 22.298], [10.136, 10.088, 20.772], [10.136, 1.023, 22.299], [1.384, 5.955, 20.482], [4.844, 8.368, 18.282], [5.146, 4.773, 16.382], [3.847, 8.876, 14.363], [1.258, 3.447, 18.11], [3.136, 3.469, 22.249], [1.385, 2.173, 21.876], [8.606, 7.307, 16.403], [7.077, 6.256, 12.367], [5.043, 6.003, 11.872], [6.783, 6.052, 15.959], [2.44, 3.034, 14.834], [0.435, 5.984, 11.46], [1.716, 8.717, 14.54], [4.764, 9.64, 16.768], [8.326, 10.162, 16.667], [1.228, 7.324, 16.125], [1.991, 4.831, 14.104], [10.117, 4.711, 18.607]]}, "run_times": ["melt and quench of 2 cells with the learned potential PET-MAD, 64 runs (156 atoms): 2,606 to 5,207 s each on 4 vCPUs (AMD EPYC, Intel Xeon).", "r²SCAN relaxation, 128 runs (156 atoms): 310 to 4,120 s each on 16 vCPUs (AMD EPYC, Intel Xeon).", "HSE06 single point, 4 runs (156 atoms): 414 to 1,351 s each on 16 vCPUs (AMD EPYC)."]}